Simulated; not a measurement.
{"formula": "PrCr4Al8", "space_group": "I4/mmm", "property": "plasma frequency and Fermi velocity", "method": {"name": "r²SCAN", "program": "Our DFT code and BoltzTraP2 26.3.1", "known_error": "In our tests on 28 metals, its plasma frequencies missed the measured ones by 13% in the median and were mostly too high, most of all in the magnets Fe and FeSn, at 1.7 and 2.6 times the measured."}, "notes": ["BoltzTraP2 interpolated the bands from 343 irreducible k-points. The sums over the Fermi surface are at 300 K, without spin–orbit coupling. The plasma frequency is Drude's, unscreened. All electrons are taken to have one mean free path λ, which isn't calculated. Correlations that make electrons heavier are left out.", "These are the figures of the magnetic order that is given, and can change much with that order.", "The remaining notes are on the crystal's structure and ground state.", "Pr is calculated as trivalent, with its 4f electrons held in the core, so their moment and levels are left out. Its PAW file is pslibrary's, regenerated with an added f projector that was set by agreement with VASP.", "r²SCAN puts the magnetic metals Cr, Fe and Co too low in energy beside many of their compounds, so one that has been made can seem unstable, most of all where that element is among its competing phases.", "r²SCAN can give a metal moments that are too large, or that the real one lacks, and can choose the wrong order."], "structure": {"cell": {"a": 9.113, "c": 5.219}, "sites": [["Pr", "2a", 0, 0, 0], ["Cr", "8f", 0.25, 0.25, 0.25], ["Al", "8i", 0.3509, 0, 0], ["Al", "8j", 0.2717, 0.5, 0]], "relaxed_in": "r²SCAN", "starting_structure": "a calculated one from the Materials Project"}, "values": {"plasma_frequency_eV": 2.06, "rms_fermi_velocity_1e5_m_per_s": 3.29, "resistivity_times_mean_free_path_1e-16_ohm_m2": 39.6, "lowest_plasma_frequency_eV": 1.68, "highest_plasma_frequency_eV": 2.23, "resistivity_times_mean_free_path_along_best_axis_1e-16_ohm_m2": 34.1, "resistivity_times_mean_free_path_along_worst_axis_1e-16_ohm_m2": 58.3}, "ground_state": {"method": "r²SCAN", "program": "our DFT code", "energy_above_hull_meV_per_atom": 7, "magnetic_order_without_4f_moments": "antiferromagnetic"}, "notes_on_the_results": {"notes": ["The plasma frequency is 2.23 eV in the ab plane and 1.68 along c, with a root mean square of 2.06. On their own k-mesh, these sums have 0.25 states per eV and atom at the Fermi level.", "The resistivity times λ is 34.1 × 10⁻¹⁶ Ω m² in the ab plane and 58.3 along c, with a harmonic mean of 39.6."]}, "run_times": {"this_property": ["Our DFT code, r²SCAN single point with band energies, 7 runs (26 atoms, 192 k-points, spin-polarised): from 29 s (bands at 30 k-points) to 82 s (bands at 320 k-points) on 16 vCPUs (AMD EPYC), summing to 6.9 min.", "BoltzTraP2, band interpolation and Boltzmann transport, 4 runs (26 atoms, 16 bands): from 3 s (30 irreducible k-points) to 4 s (343 irreducible k-points) on 4 vCPUs (Intel Xeon), summing to 13 s.", "Together these used 1.9 vCPU-hours."]}}